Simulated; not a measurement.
{"formula": "Ag2MnTeO6", "space_group": "R3", "property": "effective masses", "method": {"name": "r²SCAN+U without spin–orbit coupling or phonons, as the bare bands' conductivity masses, averaged over each edge's carriers at 300 K", "program": "The DFT code and BoltzTraP2 26.3.1"}, "notes": ["A carrier's mass is the harmonic mean over directions.", "The distance to the next band is the least at one k-point, among the states within 0.1 eV of the edge.", "A density-of-states mass is that of one band with both spins which would hold as many carriers.", "Spin–orbit coupling on its heavy atoms can change the masses markedly.", "The moments are held in their order, which a real crystal may have lost at 300 K. Another order, even of nearly the same energy, can halve or double a heavy mass.", "These masses can depend strongly on the U, and with the same U two codes differed by a quarter in one of our tests. Real carriers in such a crystal may hop as small polarons, which are left out.", "Coordinates of k are in the reciprocal axes of the conventional cell.", "The remaining notes are on the crystal's structure and ground state.", "In our tests on oxides, the gap in r²SCAN with a U missed measured ones by 0.5 eV on average, and was about as often too wide as too narrow.", "r²SCAN+U can choose the wrong magnetic order, or give one to a crystal that really has none."], "caution": "Some of these results are doubtful; see the notes after them.", "values": {"electron_mass_mₑ": 0.65, "electron_masses_by_direction_mₑ": {"in the ab plane": 0.57, "along c": 0.93}, "electron_density_of_states_mass_mₑ": 0.38, "effective_density_of_conduction_states_at_300_K_per_cm3": 6e+18, "conduction_bottom_at": "Γ", "distance_to_the_next_conduction_band_of_its_spin_eV": 1.1, "distance_to_the_conduction_bottom_of_the_other_spin_eV": 0.12, "hole_mass_mₑ": 3.5, "hole_masses_by_direction_mₑ": {"in the ab plane": 4.2, "along c": 2.5}, "hole_density_of_states_mass_mₑ": 10, "effective_density_of_valence_states_at_300_K_per_cm3": 7.9e+20, "valence_top_at": "near k = (0.5, −0.23, 0.2)", "distance_to_the_next_valence_band_of_its_spin_eV": 0.0, "distance_to_the_valence_top_of_the_other_spin_eV": 0.05}, "structure": {"cell": {"a": 5.124, "c": 16.826}, "sites": [["Ag", "3a", 0, 0, 0], ["Ag", "3a", 0, 0, 0.2869], ["Mn", "3a", 0, 0, 0.4794], ["Te", "3a", 0, 0, 0.8074], ["O", "9b", 0.008, 0.3844, 0.0794], ["O", "9b", 0.0498, 0.7148, 0.5409]], "relaxed_in": "r²SCAN+U (U = 1.7 eV on Mn)", "starting_structure": "a calculated one, made by putting other elements into a structure from the Materials Project or the Crystallography Open Database and relaxing it with the learned potential PET-OMat"}, "ground_state": {"method": "r²SCAN+U", "program": "dft", "energy_above_hull_meV_per_atom": 0, "magnetic_order": "ferromagnetic"}, "notes_on_the_results": {"notes": ["The gap of these bands, 1.44 eV, is well under HSE06's, 2.49, but HSE06 can overstate the gaps of such compounds, so either may be the nearer."], "on_the_method": {"known_error": "We have no test on magnets or on bands as narrow as its holes', whose masses depend strongly on the functional and the U, and whose real carriers often hop as small polarons."}}, "run_times": {"this_property": ["r²SCAN+U single point with band energies, 6 runs (10 atoms, 8×8×8 k-mesh, spin-polarised): from 15 s (bands at 1 k-point) to 39 s (bands at 320 k-points) on 16 vCPUs (AMD EPYC), summing to 3.0 min.", "BoltzTraP2, band interpolation and Boltzmann transport (10 atoms, 8 bands, 523 irreducible k-points): 10 s on 4 vCPUs (AMD EPYC).", "Together these used 49 vCPU-minutes."]}}